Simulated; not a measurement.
{"formula": "MgGeN2", "space_group": "Pna2_1", "property": "infrared spectrum", "method": {"name": "r²SCAN, from the harmonic vibrations at Γ and the Born charges", "program": "dft", "known_error": "In our tests of r²SCAN on 200 measured infrared and Raman lines of 41 crystals, half of the frequencies were within 1.6% and nine in ten within 7%, soft ones worst, but no intensity was compared with a measurement."}, "notes": ["By symmetry, the optical modes are 12A2, seen in Raman spectra alone; and 11A1 + 11B1 + 11B2, seen in both Raman and infrared spectra.", "The lines are at their harmonic, transverse frequencies. Stability away from Γ wasn't calculated. Only some are described one by one, mostly the strongest. Intensities are areas, averaged over directions and for a mole of the formula as it's written. A relative one has the largest as 100. Brackets give the direction of the field that is absorbed. Only the main shares of the kinetic energy are given. A line with no motion named may still stretch bonds.", "The remaining notes are on the crystal's structure and ground state.", "The gap in r²SCAN is typically 20 to 30% too narrow, by our tests."], "values": {"infrared_active_lines": 33, "strongest_line_cm-1": 617, "its_intensity_km_per_mol": 728, "total_intensity_km_per_mol": 3627, "highest_polar_longitudinal_frequency_cm-1": 834, "lines": [{"frequency_cm-1": 167, "symmetry": "A1 (∥ c)", "relative_intensity": 0, "raman_active": true, "kinetic_energy": "Ge 72%, N 16%"}, {"frequency_cm-1": 475, "symmetry": "A1 (∥ c)", "relative_intensity": 62, "raman_active": true, "kinetic_energy": "N 77%, Mg 18%"}, {"frequency_cm-1": 516, "symmetry": "B1 (∥ a)", "relative_intensity": 75, "raman_active": true, "kinetic_energy": "N 76%, Mg 19%"}, {"frequency_cm-1": 586, "symmetry": "B1 (∥ a)", "relative_intensity": 42, "raman_active": true, "kinetic_energy": "N 86%", "motion": "stretches Ge–N"}, {"frequency_cm-1": 586, "symmetry": "A1 (∥ c)", "relative_intensity": 69, "raman_active": true, "kinetic_energy": "N 81%", "motion": "stretches Ge–N"}, {"frequency_cm-1": 617, "symmetry": "B2 (∥ b)", "relative_intensity": 100, "raman_active": true, "kinetic_energy": "N 83%", "motion": "stretches Ge–N"}, {"frequency_cm-1": 715, "symmetry": "B1 (∥ a)", "relative_intensity": 41, "raman_active": true, "kinetic_energy": "N 94%", "motion": "stretches Ge–N"}, {"frequency_cm-1": 729, "symmetry": "B2 (∥ b)", "relative_intensity": 20, "raman_active": true, "kinetic_energy": "N 95%", "motion": "stretches Ge–N"}, {"frequency_cm-1": 752, "symmetry": "A1 (∥ c)", "relative_intensity": 33, "raman_active": true, "kinetic_energy": "N 94%", "motion": "stretches Ge–N"}, {"frequency_cm-1": 793, "symmetry": "B1 (∥ a)", "relative_intensity": 5, "raman_active": true, "kinetic_energy": "N 94%", "motion": "stretches Ge–N"}], "all_absorbing_lines_cm-1": [167, 169, 229, 233, 236, 260, 289, 297, 298, 319, 328, 357, 368, 388, 402, 475, 490, 494, 512, 516, 537, 586, 586, 596, 617, 650, 672, 694, 715, 729, 752, 776, 793], "their_relative_intensities": [0, 0, 0, 0, 0, 0, 0, 0, 1, 0, 1, 2, 6, 1, 0, 62, 9, 0, 0, 75, 15, 42, 69, 2, 100, 9, 1, 1, 41, 20, 33, 2, 5]}, "structure": {"cell": {"a": 5.498, "b": 6.606, "c": 5.171}, "sites": [["Mg", "4a", 0.0849, 0.1234, 0], ["Ge", "4a", 0.0736, 0.6258, 0.0078], ["N", "4a", 0.0598, 0.6066, 0.3673], ["N", "4a", 0.1006, 0.1439, 0.406]], "relaxed_in": "r²SCAN", "starting_structure": "a calculated one from the Materials Project"}, "ground_state": {"method": "r²SCAN", "program": "dft", "energy_above_hull_meV_per_atom": 0, "magnetic_order": "none"}, "notes_on_the_results": {"notes": ["The Born charges, as means over directions and each element's atoms, are 1.94 for Mg, 3.11 for Ge and −2.53 for N.", "The remaining notes are on the crystal's structure and ground state.", "An estimate puts this formula's other structure higher. It rests on a stored DFT result in the DFT code's r²SCAN+rVV10, shifted by a fit to the scale of the DFT code's r²SCAN. Only the shift depends on a structure that a learned potential relaxed."]}, "run_times": {"this_property": ["r²SCAN DFPT Γ-point phonons, permittivity and Born charges with their ground state (16 atoms, 54 k-points, 360-point k-mesh for the field's response in a reduced basis): 4.0 min on 16 vCPUs (AMD EPYC)."]}}